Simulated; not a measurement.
{"formula": "Ba2AgAuSb2", "space_group": "P-6m2", "property": "band gap", "method": {"name": "HSE06, without phonons or spin–orbit coupling, but for the values that name the coupling", "program": "dft", "known_error": "In our tests HSE06 closed several narrow gaps, of up to 0.3 eV, and an optical one of 0.75 eV. A zero can also be false where the real crystal has a lower symmetry."}, "values": {"band_gap_eV": 0.0, "band_gap_with_spin_orbit_eV": 0.0}, "structure": {"cell": {"a": 4.806, "c": 9.262}, "sites": [["Ba", "2g", 0, 0, 0.2513], ["Ag", "1c", "1/3", "2/3", 0], ["Au", "1f", "2/3", "1/3", 0.5], ["Sb", "1d", "1/3", "2/3", 0.5], ["Sb", "1e", "2/3", "1/3", 0]], "relaxed_in": "r²SCAN+rVV10", "starting_structure": "a calculated one from the Open Quantum Materials Database"}, "ground_state": {"method": "r²SCAN+rVV10", "program": "dft", "energy_above_hull_meV_per_atom": 1, "band_gap_eV": 0.0, "band_gap_with_spin_orbit_eV": 0.0, "magnetic_order": "none"}, "notes_on_the_results": {"notes": ["The valence and conduction bands overlap, by at least 0.06 eV.", "When HSE06 is made self-consistent with spin–orbit coupling, any gap is still under 0.05 eV."]}, "run_times": {"this_property": ["HSE06 single point with band energies (6 atoms, 108 k-points, bands at 3 k-points): 30 s on 16 vCPUs (AMD EPYC).", "HSE06+SOC single point with band energies (6 atoms, 108 k-points, bands at 1 k-point): 3.0 min on 16 vCPUs (AMD EPYC).", "Together these used 56 vCPU-minutes."]}}